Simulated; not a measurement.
{"formula": "Ba3SrO4", "space_group": "Cmmm", "property": "point defect", "of": {"defect": "Ba vacancy", "site": ["Ba", "2a", 0, 0, 0]}, "method": {"name": "HSE06 supercell at one k-point, with the atoms held where r²SCAN left them after a search in PBEsol, and corrected for its size", "program": "VASP 6.6.1, with our DFT code for the band gap and the permittivities, and pydefect 0.10.1 for the correction"}, "notes": ["The remaining notes are on the crystal's structure and ground state.", "The gap in r²SCAN is typically 20 to 30% too narrow, by our tests."], "caution": "Some of these results are doubtful; see the notes after them.", "structure": {"cell": {"a": 7.719, "b": 10.903, "c": 3.853}, "sites": [["Ba", "2a", 0, 0, 0], ["Ba", "4f", 0.25, 0.25, 0.5], ["Sr", "2b", 0.5, 0, 0], ["O", "4h", 0.2595, 0, 0.5], ["O", "4i", 0, 0.2559, 0]], "relaxed_in": "r²SCAN", "starting_structure": "a calculated one from the Alexandria database"}, "values": {"stable_charges": null, "transition_levels": null}, "ground_state": {"method": "r²SCAN", "program": "our DFT code", "energy_above_hull_meV_per_atom": 24, "magnetic_order": "none"}, "notes_on_the_results": {"notes": ["Charges from +2 to −2 were calculated, in a supercell of 48 atoms whose images lie 10.2 Å apart. There, at one mean-value k-point, away from Γ, VASP relaxed 16 defect structures with PBEsol, and then, with r²SCAN, the best at each charge that the defect held. A relaxation stops, often at its first step in the second functional, once it is predicted to gain under 4 meV more in the first or 8 meV in the second, and that gain is counted. One that runs out of steps may have up to 50 meV left. The size correction (after Kumagai and Oba) uses a static permittivity of 49 to 64 by axis. Of two sites it is on the one that is lowest at a charge of −2, by 0.97 eV in PBEsol. Its other charges were started only there, and on another site its levels may differ.", "VASP then ran HSE06 on five of the defect's structures and on the perfect cell, with the atoms held. Those are the states that were stable in r²SCAN or might become so, and the hybrid hasn't tested any other charge. The valence-band top is the perfect cell's highest level, moved by r²SCAN's step from its k-point to the true top, and the gap of 3.4 eV is HSE06's by our DFT code.", "Its levels in HSE06 aren't settled, since not every run finished soundly.", "Counting from the valence-band top, the study from r²SCAN's energies, in the same gap, has (0/−1) not settled; (−1/−2) at 0.53 eV.", "These further numbers aren't settled. By HSE06's own states, at −1 and −2, (−1/−2) lies 0.09 eV above the valence-band top."], "on_the_method": {"known_error": "This sort of defect wasn't checked systematically, but donors' levels deeper than 0.1 eV were 0.3 eV from measured ones on average, and anion vacancies' 0.5 eV."}}, "run_times": {"this_property": ["Our DFT code, r²SCAN single point (8 atoms, 54 k-points): 5 s on 4 vCPUs (AMD EPYC).", "Our DFT code, HSE06 single point with band energies (8 atoms, 54 k-points, bands at 1 k-point): 27 s on 16 vCPUs (AMD EPYC).", "Our DFT code, r²SCAN single point with band energies (8 atoms, 128 k-points, bands at 4 k-points): 7 s on 4 vCPUs (AMD EPYC).", "Our DFT code, r²SCAN DFPT Γ-point phonons, permittivity and Born charges with their ground state (8 atoms, 96 k-points, further k-points of its own for the field's response): 20 s on 16 vCPUs (AMD EPYC).", "pydefect, finite-size charge corrections, 24 runs: 2 to 5 s each on 4 vCPUs (AMD EPYC), summing to 68 s.", "Its runs, timed or not, include those on the perfect crystal, and the semilocal search for the defect's structures."]}}